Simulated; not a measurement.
{"material": "amorphous Si oxynitride with 87% N", "nominal_atomic_percent": {"N": 50.66, "O": 7.57, "Si": 41.78}, "how_its_cells_were_made": "The learned potential PET-MAD-S 1.6 cooled 6 melts of about 101 atoms (starting temperature 3700 to 4200 K) at 82 to 92 K/ps, with its pressure corrected to DFT's, to 45% of their starting temperature, and then to 300 K in a few ps. VASP, in r²SCAN+rVV10 without spin, then relaxed each glass's atoms and volume at 0 K. Springs kept the hot anions from pairing. So fast a quench leaves more disorder than a real glass has, and the composition may really crystallise or unmix.", "cell": "Number 2 of 6. One cell's values scatter about the glass's.", "atoms_in_the_cell": {"N": 50, "O": 7, "Si": 41}, "structure": {"method": "A learned potential's quench, last relaxed in r²SCAN+rVV10 by our DFT code.", "cubic_cell_side_angstrom": 10.325, "positions_angstrom": {"N": [[0.83, 7.7, 1.32], [2.23, 9.87, 0.28], [7.16, 1.94, 8.35], [5.26, 9.75, 7.49], [6.79, 8.88, 10.04], [10.24, 0.07, 1.99], [6.59, 2.82, 3.21], [9.13, 5.19, 2.02], [8.67, 7.22, 7.29], [8.11, 8.89, 1.82], [5.75, 6.56, 7.42], [9.45, 4.23, 6.99], [3.36, 8.03, 6.51], [1.91, 2.39, 3.48], [1.4, 8.25, 5.17], [7.34, 2.8, 5.72], [3.23, 2.64, 10.14], [4.06, 3.71, 4.44], [2.58, 0.68, 7.97], [4.51, 5.18, 9.75], [5.19, 9.18, 2.08], [4.64, 2.16, 6.71], [1.67, 7.56, 8.94], [4.67, 0.44, 10.1], [1.84, 3.38, 6.0], [8.87, 3.78, 9.62], [9.54, 8.73, 9.52], [8.09, 9.93, 7.47], [4.37, 8.04, 9.52], [3.21, 7.06, 1.2], [0.7, 0.87, 5.54], [3.48, 0.11, 5.18], [6.4, 8.21, 5.78], [10.02, 1.64, 7.99], [4.09, 4.01, 2.01], [5.73, 6.84, 1.57], [0.39, 9.24, 7.14], [8.84, 2.51, 1.76], [2.35, 9.66, 3.11], [3.55, 4.74, 7.16], [9.2, 9.0, 4.5], [6.22, 4.09, 8.0], [6.27, 3.32, 0.42], [4.31, 1.4, 2.7], [1.17, 4.81, 0.75], [8.16, 5.66, 5.47], [9.71, 3.41, 4.39], [8.7, 0.72, 10.14], [1.2, 3.9, 8.61], [0.95, 6.13, 6.78]], "O": [[6.4, 0.53, 5.29], [0.78, 2.14, 0.29], [9.65, 6.22, 9.82], [3.91, 7.62, 3.94], [8.25, 0.86, 3.59], [6.61, 0.89, 1.44], [1.99, 5.41, 3.15]], "Si": [[0.23, 9.45, 5.28], [9.57, 5.92, 6.66], [8.94, 9.76, 3.08], [3.05, 0.91, 9.72], [0.28, 7.52, 9.97], [1.71, 6.18, 1.69], [1.8, 4.67, 7.2], [6.27, 2.66, 7.07], [2.74, 8.27, 10.04], [4.39, 7.73, 2.42], [5.37, 9.43, 9.29], [8.53, 3.99, 5.58], [8.36, 9.42, 0.18], [5.06, 0.43, 1.52], [8.5, 0.97, 8.46], [4.97, 7.97, 6.83], [7.19, 1.69, 4.43], [4.92, 2.99, 3.15], [9.81, 1.37, 0.94], [9.95, 3.34, 8.31], [2.94, 8.76, 4.73], [7.14, 2.39, 1.62], [4.94, 5.2, 8.06], [2.79, 3.97, 3.22], [9.27, 3.78, 2.79], [1.33, 9.43, 1.75], [1.7, 7.76, 6.9], [7.22, 6.81, 6.39], [9.22, 8.71, 7.85], [9.64, 4.93, 0.44], [6.77, 9.74, 6.39], [2.95, 0.86, 3.62], [4.54, 3.7, 0.38], [7.18, 3.41, 9.28], [4.66, 6.64, 0.23], [1.7, 3.45, 10.17], [0.93, 0.65, 7.27], [0.86, 2.47, 4.87], [6.55, 8.35, 1.39], [3.59, 3.42, 6.04], [3.93, 0.57, 6.78]]}}, "density": {"method": "The volume that VASP's r²SCAN+rVV10 gave after the learned potential's quench.", "known_error": "It was 4% from the measured density (root mean square) in 45 oxide glasses and dense films.", "g_per_cm3": 2.96}, "thermal_conductivity": {"method": "Calculated by the harmonic theory of Allen and Feldman, in r²SCAN+rVV10 without spin, by our plane-wave PAW DFT code. That relaxed the cell's atoms again at its volume, to 0.003 eV/Å, and found its force constants by perturbation theory, at 500 eV and Γ. They were interpolated to 4×4×4 wavevectors, with the long-ranged forces of the Born charges. A mode's diffusivity sums its couplings to the others by the heat flux, and we gave that sum's delta function a Gaussian's standard deviation of 1.9 meV, which is four spacings of the lower half of the modes. The modes have Bose–Einstein statistics, and the structure is frozen at every temperature. Anharmonicity, the long free paths of sound waves, any electrons' heat and a film's interfaces are left out.", "known_error": "It usually reads low, and it failed its check on films. For about 55 bulk oxide glasses at room temperature, it gave a median 0.8 of the measured value, and 0.65 to 1.1 for eight in ten. About a quarter of those were measured as diffusivities, which we multiplied by our own heat capacities. For 19 oxide and nitride films the median was 0.8 too, but that range was 0.5 to 1.6, and it predicted the changes between one laboratory's films no better than assuming none. In–Zn and In–Ga–Zn oxides read 0.45 to 0.75, and no oxide of Hf or Zr could be checked. Other temperatures are nearly unchecked, and the cold values can be much lower still, as Si₃N₄'s was at 100 K.", "cautions": ["Some of these results are doubtful; see the notes after them."], "at_300_k_w_per_m_k": 1.33, "along_x_y_and_z_at_300_k_w_per_m_k": [1.42, 1.27, 1.29], "by_temperature_w_per_m_k": {"100 K": 0.465, "150 K": 0.768, "200 K": 1.01, "250 K": 1.19, "300 K": 1.33, "400 K": 1.51, "500 K": 1.63, "600 K": 1.7}, "notes_on_the_results": {"cautions": ["In this cell, halving or doubling the Gaussian changes the value at 100 K by 18%."]}}, "dielectric_response": {"method": "Perturbation theory in r²SCAN+rVV10 by our DFT code, on a shifted 2×2×2 mesh, with the ions' part from the harmonic modes at Γ. One soft mode can dominate that part in a cell.", "known_error": "These weren't themselves checked against measurements. In 356 oxide cells both constants were a median 2% above those of a method in VASP, whose static constant erred by about 25% against measured oxides. That one was 1.6 to 1.8 times too high for five of nine films with much La or Zr, and only 0.4 to 0.6 of the four highest measured constants, those of Nb₂O₅, SrTa₂O₆, LaLuO₃ and a bismuth borate.", "electronic_dielectric_constant": 3.86, "static_dielectric_constant": 7.85, "mean_born_charges_e": {"N": -2.38, "O": -2.01, "Si": 3.24}}, "run_times": ["r²SCAN+rVV10 relaxation, perturbation theory with a field and Allen–Feldman sums in our DFT code (98 atoms): 360 s on 16 vCPUs (AMD EPYC)."]}